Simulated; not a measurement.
{"formula": "YbAgGa2", "space_group": "Pnma", "property": "electric field gradients and quadrupole couplings", "method": {"name": "r²SCAN", "program": "dft", "known_error": "In our tests on 74 crystals, 83 quadrupole couplings of various elements lay typically 10% from the measured ones, and within 25% four times in five, though small ones can be far off."}, "notes": ["The gradients are for atoms at rest. Vzz is the tensor's principal value of largest size. A coupling is the size of eQVzz/h, for the isotope's tabulated quadrupole moment Q (Stone, IAEA, INDC(NDS)-0833, 2021). A site's number counts its element's sites in the structure's order.", "Spin–orbit coupling is left out, which can move the gradients at and beside Yb. In our tests it moved some heavy elements' by next to nothing, and Bi's in Bi₂Se₃ by over half.", "The remaining notes are on the crystal's structure and ground state.", "r²SCAN binds trivalent Yb too weakly, by about 0.6 eV for each Yb atom beyond its usual error, and divalent YbCl₂ by 0.4, in our tests against measurement. It also puts Yb's filled 4f levels too high, which narrows the gap of a compound of divalent Yb or closes it."], "caution": "Some of these results are doubtful; see the notes after them.", "structure": {"cell": {"a": 6.959, "b": 4.3, "c": 10.246}, "sites": [["Yb", "4c", 0.2185, 0.25, 0.1721], ["Ag", "4c", 0.4608, 0.25, 0.9017], ["Ga", "4c", 0.0774, 0.25, 0.8495], ["Ga", "4c", 0.296, 0.25, 0.4641]], "relaxed_in": "r²SCAN", "starting_structure": "a calculated one from the Open Quantum Materials Database"}, "values": {"sites": {"Yb": {"Vzz_1e21_V_per_m2": null}, "Ag": {"Vzz_1e21_V_per_m2": 3.8, "asymmetry": 0.06}, "Ga1": {"Vzz_1e21_V_per_m2": 3.41, "asymmetry": 0.51, "Vzz_axis": "towards a neighbouring Ga", "isotope": "69Ga", "quadrupole_coupling_size_MHz": 14.1, "highest_NQR_line_MHz": 7.35}, "Ga2": {"Vzz_1e21_V_per_m2": 3.9, "asymmetry": 1.0, "isotope": "69Ga", "quadrupole_coupling_size_MHz": 16.1, "highest_NQR_line_MHz": 9.31}}}, "ground_state": {"method": "r²SCAN", "program": "dft", "energy_above_hull_meV_per_atom": 0, "magnetic_order": "none"}, "notes_on_the_results": {"notes": ["In 10²¹ V/m², Vzz comes out as −2.25 (asymmetry 0.20) at Yb. That isn't given as a value, since the f shell may be partly filled, and this calculation can't be relied on for which of its orbitals are filled.", "By Löwdin's projections, Ga1's p orbital along the axis of Vzz holds 0.70 electrons, and the two across it 0.79 each on average; Ga2's p orbital along the axis of Vzz holds 0.75 electrons, and the two across it 0.79 each on average. These counts move charge from anions to cations, so they compare only between sites with like neighbours, and to about 0.03 electron. In our tests an imbalance of under 0.2 electron followed the gradient poorly.", "At Ag, a coarser mesh of k-points may change the gradient by up to a quarter, or by 0.04 × 10²¹ V/m² where it is small.", "Where the asymmetry is near 1, Vzz's sign and axis say little.", "The remaining notes are on the crystal's structure and ground state.", "Spin–orbit coupling takes the ground state's density of states at the Fermi level from 0.64 to 1.79 per eV per atom. So large a change may come from a sharp peak, and is then unreliable."]}, "run_times": {"this_property": ["r²SCAN single point with electric field gradients, 2 runs (16 atoms): 33 s (288 k-points) and 42 s (616 k-points) on 16 vCPUs (AMD EPYC).", "r²SCAN single point (16 atoms, 288 k-points): 43 s on 16 vCPUs (AMD EPYC).", "Together these used 31 vCPU-minutes."]}}